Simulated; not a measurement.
{"formula": "MnTeSe4", "space_group": "P2/m", "property": "band gap", "method": {"name": "HSE06, without phonons or spin–orbit coupling", "program": "dft", "known_error": "In our tests HSE06 left no gap in two magnets that are measured to have one of about 1 eV or more."}, "notes": ["The calculation keeps the crystal's symmetry, so it could miss a gap that needs orbitals or charges to order, or atoms to pair.", "The remaining notes are on the crystal's structure and ground state.", "Without a U, r²SCAN+rVV10 can turn an insulating sulfide or selenide with moments into a metal, as r²SCAN did GaV₄S₈ in our tests, though most such metals had no gap in HSE06 either.", "r²SCAN+rVV10 can give a metal moments that are too large, or that the real one lacks, and can choose the wrong order."], "structure": {"cell": {"a": 5.852, "b": 3.749, "c": 6.572, "beta": 91.09}, "sites": [["Mn", "1a", 0, 0, 0], ["Te", "1f", 0, 0.5, 0.5], ["Se", "2m", 0.2686, 0, 0.3062], ["Se", "2n", 0.2471, 0.5, 0.8629]], "relaxed_in": "r²SCAN+rVV10", "starting_structure": "a calculated one from the Open Quantum Materials Database"}, "values": {"band_gap_eV": 0.0}, "ground_state": {"method": "r²SCAN+rVV10", "program": "dft", "energy_above_hull_meV_per_atom": 48, "band_gap_eV": 0.0, "band_gap_with_spin_orbit_eV": 0.0, "magnetic_order": "ferromagnetic"}, "notes_on_the_results": {"notes": ["It isn't counted as a half-metal in HSE06: the minority spin has a gap of 1.09 eV, but the Fermi level lies at or beyond its lower edge."]}, "run_times": {"this_property": ["HSE06 single point with band energies, 2 runs (6 atoms, 96 k-points, bands at 9 k-points, spin-polarised): 37 to 40 s each on 16 vCPUs (Intel Xeon).", "PBEsol+U single point, 6 runs (6 atoms, 18 k-points, spin-polarised): 5 to 10 s each on 4 vCPUs (Intel Xeon), summing to 37 s.", "PBEsol+U search for the lowest filling of the orbitals (6 atoms, 18 k-points, spin-polarised, light settings): 5 s on 4 vCPUs (Intel Xeon).", "Together these used 23 vCPU-minutes."]}}